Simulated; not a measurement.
{"formula": "InTa(PO4)2(SO4)", "space_group": "Cc", "property": "point defect", "of": {"defect": "O vacancy", "site": ["O", "4a", 0.4443, 0.4489, 0.3622]}, "method": {"name": "HSE06 supercell at one k-point, with the atoms held where r²SCAN left them after a search in PBEsol, and corrected for its size", "program": "VASP 6.6.1, with our DFT code for the band gap and the permittivities, and pydefect 0.10.1 for the correction", "known_error": "Seven anion vacancies' levels were 0.5 eV from measured ones on average."}, "notes": ["Only the nearest neighbours are listed, so longer bonds may be left out.", "In such a compound of Ta, HSE06's gap may be too wide as well as too narrow, and the levels' depths err with it.", "The remaining notes are on the crystal's structure and ground state.", "In a wide-gap oxide of Ti, V, Nb, Ta, Mo or W, the gap in r²SCAN is typically 0 to 15% below the measured edge of absorption, by our tests."], "caution": "Some of these results are doubtful; see the notes after them.", "values": {"host_band_gap_eV": 5.04, "stable_charges": [2, 0], "further_charges_may_be_stable": true, "transition_levels": [{"charges": "+2/0", "above_valence_band_eV": 3.11, "below_conduction_band_eV": 1.93}]}, "structure": {"cell": {"a": 14.635, "b": 8.496, "c": 9.374, "beta": 121.42}, "sites": [["In", "4a", 0.0069, 0.2463, 0.0179], ["Ta", "4a", 0.2061, 0.2586, 0.6148], ["P", "4a", 0.1078, 0.4658, 0.8152], ["P", "4a", 0.4628, 0.3917, 0.8137], ["S", "4a", 0.2503, 0.0971, 0.3188], ["O", "4a", 0.0242, 0.4351, 0.1765], ["O", "4a", 0.0646, 0.3398, 0.8747], ["O", "4a", 0.0559, 0.1979, 0.4676], ["O", "4a", 0.1796, 0.2073, 0.1891], ["O", "4a", 0.1889, 0.4276, 0.4662], ["O", "4a", 0.1786, 0.3861, 0.7544], ["O", "4a", 0.2391, 0.1082, 0.4679], ["O", "4a", 0.2198, 0.0679, 0.7569], ["O", "4a", 0.3599, 0.122, 0.363], ["O", "4a", 0.3593, 0.2899, 0.7534], ["O", "4a", 0.4443, 0.4489, 0.3622], ["O", "4a", 0.4864, 0.4011, 0.6762]], "relaxed_in": "r²SCAN", "starting_structure": "a calculated one from the Materials Project"}, "ground_state": {"method": "r²SCAN", "program": "our DFT code", "energy_above_hull_meV_per_atom": 40, "magnetic_order": "none"}, "notes_on_the_results": {"notes": ["Charges from +2 to 0 were calculated, in a supercell of 102 atoms whose images lie 9.4 Å apart. There, at one mean-value k-point, away from Γ, VASP relaxed eight defect structures with PBEsol, and then, with r²SCAN, the best at each charge that the defect held. A relaxation stops, often at its first step in the second functional, once it is predicted to gain under 4 meV more in the first or 8 meV in the second, and that gain is counted. One that runs out of steps may have up to 50 meV left. The size correction (after Kumagai and Oba) uses a static permittivity of 7.8 to 9.2 by axis. Of three sites it is on the one that is lowest at a charge of +2, by 1.56 and 2.58 eV in PBEsol. Its other charges were started only there, and on another site its levels may differ. Of the twelve sites that O has, only three were calculated.", "VASP then ran HSE06 on three of the defect's structures and on the perfect cell, with the atoms held. Those are the states that were stable in r²SCAN or might become so, and the hybrid hasn't tested any other charge. The valence-band top is the perfect cell's highest level, moved by r²SCAN's step from its k-point to the true top, and the gap of 5.0 eV is HSE06's by our DFT code. These values leave out spin–orbit coupling, which narrows the ground state's gap by 0.06 eV.", "As the Fermi level rises through the gap, the defect's charge goes from +2 to 0. (+2/0) lies 3.11 eV above the valence-band top and 1.93 eV below the conduction-band bottom. It takes more than one electron at once (negative U), and there the charge +1 lies 0.96 eV higher. No negative state was found to be stable in the gap.", "Counting from the valence-band top, the study from r²SCAN's energies, in the same gap, has (+2/0) at 3.01 eV.", "At a charge of +2, one P atom nearby moves 1.2 Å away from the site, and then has 4 O at 1.51 to 1.63 Å. At a charge of 0, its nearest P (at first 1.50 Å away) moves about 0.2 Å inwards.", "At a charge of 0 at least one starting structure didn't settle, or rearranged the whole cell, and is left out. No run was made at a negative charge, since the search stops where PBEsol shows no level of the defect's own for more electrons, so such a state isn't ruled out.", "The remaining notes are on the crystal's structure and ground state.", "The crystal's relaxation moved far from the starting structure."]}, "run_times": {"this_property": ["Our DFT code, r²SCAN single point (34 atoms, 24 k-points): 43 s on 4 vCPUs (Intel Xeon).", "Our DFT code, HSE06 single point with band energies (34 atoms, 16 k-points, bands at 1 k-point): 4.8 min on 16 vCPUs (Intel Xeon).", "Our DFT code, r²SCAN single point with band energies (34 atoms, 36 k-points, bands at 4 k-points): 12 s on 16 vCPUs (Intel Xeon).", "Our DFT code, r²SCAN DFPT Γ-point phonons, permittivity and Born charges with their ground state (34 atoms, 24 k-points, further k-points of its own for the field's response): 6.3 min on 16 vCPUs (Intel Xeon).", "pydefect, finite-size charge corrections, 10 runs: 2 to 3 s each on 4 vCPUs, summing to 25 s.", "Its runs, timed or not, include those on the perfect crystal, and the semilocal search for the defect's structures."]}}